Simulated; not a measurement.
{"formula": "TlAsO4", "space_group": "Cmcm", "property": "effective masses", "method": {"name": "r²SCAN without spin–orbit coupling or phonons, as the bare bands' conductivity masses, averaged over each edge's carriers at 300 K", "program": "The DFT code and BoltzTraP2 26.3.1"}, "notes": ["A carrier's mass is the harmonic mean over directions.", "The distance to the next band is the least at one k-point, among the states within 0.1 eV of the edge.", "Coordinates of k are in the reciprocal axes of the conventional cell.", "The remaining notes are on the crystal's structure and ground state.", "The gap in r²SCAN is typically 20 to 30% too narrow, by our tests."], "caution": "Some of these results are doubtful; see the notes after them.", "values": {"electron_mass_mₑ": 0.29, "electron_masses_by_direction_mₑ": {"along b": 0.27, "along a": 0.28, "along c": 0.32}, "electron_density_of_states_mass_mₑ": 0.28, "effective_density_of_conduction_states_at_300_K_per_cm3": 3.8e+18, "conduction_bottom_at": "Γ", "distance_to_the_next_conduction_band_eV": 3.35, "hole_mass_mₑ": 2.1, "hole_masses_by_direction_mₑ": {"along a": 1.6, "along c": 2.2, "along b": 2.7}, "hole_density_of_states_mass_mₑ": 2.3, "effective_density_of_valence_states_at_300_K_per_cm3": 8.7e+19, "valence_top_at": "zone-boundary point k = (0, 1, 0)", "distance_to_the_next_valence_band_eV": 0.0}, "structure": {"cell": {"a": 5.707, "b": 8.176, "c": 7.25}, "sites": [["Tl", "4a", 0, 0, 0], ["As", "4c", 0, 0.359, 0.25], ["O", "8f", 0, 0.2591, 0.0478], ["O", "8g", 0.2454, 0.4792, 0.25]], "relaxed_in": "r²SCAN", "starting_structure": "a calculated one from the Open Quantum Materials Database"}, "ground_state": {"method": "r²SCAN", "program": "dft", "energy_above_hull_meV_per_atom": 0, "magnetic_order": "none"}, "notes_on_the_results": {"notes": ["The gap of these bands, 1.11 eV, is well under HSE06's with spin–orbit coupling, 2.08, so a light band's mass is probably too light."], "on_the_method": {"known_error": "These bands' gap is far from HSE06's, which our tests don't cover, and a light band's mass can then be off by a factor of two or more."}}, "run_times": {"this_property": ["r²SCAN single point with band energies, 2 runs (12 atoms, 60 k-points): 8 s (bands at 69 k-points) and 10 s (bands at 73 k-points) on 4 vCPUs (AMD EPYC).", "r²SCAN single point with band energies, 4 runs (12 atoms, 60 k-points): from 5 s to 8 s (both of those: bands at 320 k-points) on 16 vCPUs (AMD EPYC), summing to 27 s.", "BoltzTraP2, band interpolation and Boltzmann transport (12 atoms, 4 bands, 560 irreducible k-points): 23 s on 4 vCPUs (Intel Xeon).", "Together these used 9.9 vCPU-minutes."]}}